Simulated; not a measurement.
{"formula": "ZrTaAl", "space_group": "Imma", "property": "optical response and colour of a metal", "method": {"name": "r²SCAN", "program": "dft", "known_error": "In our tests on 21 metals, its reflectance near 633 nm missed the measured one by 4 percentage points in the median, but by 19 to 28 in copper, TiN and AuAl₂, and in an earlier test by 38 in VN."}, "notes": ["The spectrum is that of independent particles, without local fields or spin–orbit coupling. The free electrons' damping isn't calculated, but taken as 0.1 eV. The transitions between bands are smeared by 0.1 eV, and their lifetimes, which would smooth peaks and dips, are left out.", "A reflectance is a flat surface's at normal incidence, and the colour is that of its mirror reflection in daylight. They and ε are means over polarisations. The film is free-standing and has that mean ε, and the sunlight is AM1.5G. The sphere is far smaller than the wavelength, and a value for a range is a mean over photon energy.", "The lowest plasmon is taken as the first energy at which ε₁ rises through zero with an ε₂ under 2, or under 5 if that zero is sharp. The strongest peak of energy loss can lie far higher. Over 8 eV ε₁ often grazes zero, so the plasmon can be many eV wide, and another zero could have counted. Its energy hasn't been tested against measurement."], "values": {"unscreened_plasma_energy_of_free_electrons_eV": 3.68, "least_unscreened_plasma_energy_over_polarisations_eV": 3.53, "polarisation_of_plasmon_and_onset": "none, as they are those of the mean ε", "lowest_plasmon_eV": 17.37, "interband_onset_eV": null, "reflectance_percent": {"450 nm": 52, "550 nm": 54, "633 nm": 55, "650 nm": 56}, "permittivity_at_633_nm": {"ε1": -0.79, "ε2": 21}, "interband_ε2": {"0.5 eV": 79, "0.75 eV": 50, "1 eV": 37, "1.25 eV": 32, "1.5 eV": 24, "2 eV": 21, "3 eV": 14, "5 eV": 7.5}, "plasmonic_quality_−ε1/ε2_at_633_nm": 0.04, "colour_CIELAB": {"L*": 79, "a*": 0, "b*": 2, "C*": 2}, "sunlight_absorbed_by_an_opaque_piece_percent": 41, "daylight_through_a_10_nm_film_percent": 23, "width_of_hyperbolic_range_eV": 0.0, "absorption_of_a_small_sphere_in_water_um2_per_um3": {"400 to 700 nm": 15, "700 to 1350 nm": 5.1}, "mean_interband_ε2_from_800_to_2500_nm": 42}, "structure": {"cell": {"a": 5.323, "b": 5.45, "c": 7.933}, "sites": [["Zr", "4e", 0, 0.25, 0.617], ["Ta", "4c", 0.25, 0.25, 0.25], ["Al", "4a", 0, 0, 0]], "relaxed_in": "r²SCAN", "starting_structure": "a calculated one from the Alexandria database"}, "ground_state": {"method": "r²SCAN", "program": "dft", "energy_above_hull_meV_per_atom": 80, "magnetic_order": "none"}, "notes_on_the_results": {"notes": ["The free electrons' plasma energy is 3.68 eV (3.9 along a, 3.7 along b and 3.5 along c). The mean ε₁ first rises through zero at 5.55 eV, but with an ε₂ of 6.9 that is too damped to count as a plasmon. The lowest zero that is sharp, or has little loss, is the plasmon at 17.37 eV.", "Up to 8 eV, the mean ε₂ of the transitions between bands has a local peak of 9.5 at 6.3 eV. It is already over 1 at 0.3 eV, the lowest energy that is looked at, so no onset is given. A clear window, in which it stays under 1 just above the plasmon, is looked for only where the plasmon lies under 5 eV.", "At 633 nm, by axis, ε is −1.2 + 21i along a, 0.36 + 21i along b and −1.5 + 22i along c. Depending on the polarisation, it reflects 55% along a, 54% along b and 56% along c, a contrast of 2 points.", "The absorption of a small sphere of it in water has no strong, clear peak between 0.5 and 5 eV, but rises to 65 μm² per μm³ by 5 eV. The sphere's plasmon needs ε₁ near −3.5 and a small ε₂.", "From 5.33 eV to 5.89 eV, ε₁ is negative for one polarisation and positive for another, and that is the widest of several such stretches. But to count as hyperbolic it has to be larger in size than ε₂ in both, and no such range is 0.05 eV wide. Within that stretch it comes nearest at 5.79 eV, where ε is 0.97 + 9.0i along a, −0.58 + 5.5i along b and 0.64 + 6.3i along c."]}, "run_times": {"this_property": ["r²SCAN single point with independent-particle optics (6 atoms, 8×8×8 k-mesh, 84 bands, k·p interpolation between the k-points): 61 s on 4 vCPUs (AMD EPYC)."]}}